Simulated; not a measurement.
{"formula": "Rb2CeCuF8", "space_group": "P-1", "property": "electric field gradients and quadrupole couplings", "method": {"name": "r²SCAN+U (U = 3 eV on Cu)", "program": "dft", "known_error": "In our tests on 74 crystals, none a known magnet or with a U, 83 quadrupole couplings lay typically 10% from the measured ones, but small ones can be far off, and in four salts with nearly degenerate d orbitals Fe's Mössbauer splittings were mostly 1.6 to 3 times too large."}, "notes": ["The gradients are for atoms at rest. Vzz is the tensor's principal value of largest size. A coupling is the size of eQVzz/h, for the isotope's tabulated quadrupole moment Q (Stone, IAEA, INDC(NDS)-0833, 2021). A site's number counts its element's sites in the structure's order.", "Spin–orbit coupling is left out, which can move the gradients at and beside Ce. In our tests it moved some heavy elements' by next to nothing, and Bi's in Bi₂Se₃ by over half.", "The gradients are those of the magnetic state, whose order, uneven filling of the orbitals or slight distortion can give a site a gradient or an asymmetry that the structure's symmetry forbids. Where it makes a site's atoms differ, the largest is given. An NQR line leaves out the hyperfine field of that order, which would split it.", "The remaining notes are on the crystal's structure and ground state.", "In our tests on five chlorides and bromides, the gap in r²SCAN with a U was up to 1.5 eV too narrow. We have tested no fluoride, whose gap may be several eV too narrow.", "r²SCAN+U can choose the wrong magnetic order, or give one to a crystal that really has none."], "caution": "The crystal's structure or ground state is in some doubt; see the notes after the results.", "values": {"sites": {"Rb": {"Vzz_1e21_V_per_m2": 2.2, "asymmetry": 0.53, "isotope": "87Rb", "quadrupole_coupling_size_MHz": 7.11, "highest_NQR_line_MHz": 3.71}, "Ce": {"Vzz_1e21_V_per_m2": null}, "Cu": {"Vzz_1e21_V_per_m2": -14.9, "asymmetry": 0.11, "Vzz_axis": "at 90° to its shortest bond (to F)", "isotope": "63Cu", "quadrupole_coupling_size_MHz": 79.4, "highest_NQR_line_MHz": 39.8}, "F1": {"Vzz_1e21_V_per_m2": 7.96, "asymmetry": 0.36}, "F2": {"Vzz_1e21_V_per_m2": 4.07, "asymmetry": 0.3}, "F3": {"Vzz_1e21_V_per_m2": 10.3, "asymmetry": 0.19}, "F4": {"Vzz_1e21_V_per_m2": 4.23, "asymmetry": 0.5}}}, "structure": {"cell": {"a": 4.045, "b": 6.998, "c": 7.757, "alpha": 78.21, "beta": 67.46, "gamma": 78.73}, "sites": [["Rb", "2i", 0.4833, 0.4437, 0.2701], ["Ce", "1a", 0, 0, 0], ["Cu", "1b", 0, 0, 0.5], ["F", "2i", -0.2294, 0.0077, 0.3164], ["F", "2i", -0.0305, 0.3109, 0.903], ["F", "2i", 0.1263, 0.7316, 0.5012], ["F", "2i", 0.6136, 0.8712, 0.8984]], "relaxed_in": "r²SCAN+U (U = 3 eV on Cu)", "starting_structure": "a calculated one from the Alexandria database"}, "ground_state": {"method": "r²SCAN+U", "program": "dft", "energy_above_hull_meV_per_atom": 53, "magnetic_order": "ferromagnetic", "kind_of_order_is_decided_in_this_method": false}, "notes_on_the_results": {"notes": ["In 10²¹ V/m², Vzz comes out as −10.8 (asymmetry 0.56) at Ce. That isn't given as a value, since the f shell may be partly filled, and this calculation can't be relied on for which of its orbitals are filled.", "By Löwdin's projections, Cu's d orbitals hold 9.16 electrons, and dxy + dx²−y² − (dxz + dyz)/2 − dz² is −0.73, with z along the axis of Vzz. These counts move charge from anions to cations, so they compare only between sites with like neighbours, and to about 0.03 electron. A positive imbalance makes Vzz more positive, but uneven p orbitals, which aren't counted, often outweigh it.", "The remaining notes are on the crystal's structure and ground state.", "The crystal's relaxation moved far from the starting structure.", "The magnetic order is undecided, since the lowest states are too close to rank with confidence.", "The electrons with a U may settle in several states, and this is the lowest that a search found in this cell."]}, "run_times": {"this_property": ["r²SCAN+U single point with electric field gradients (12 atoms, 216 k-points, spin-polarised): 33 s on 16 vCPUs (Intel Xeon).", "r²SCAN+U single point (12 atoms, 216 k-points, spin-polarised): 29 s on 16 vCPUs (AMD EPYC).", "Together these used 17 vCPU-minutes."]}}